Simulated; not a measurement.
{"formula": "La2Rh4Ge3Bi", "space_group": "P-4m2", "property": "relaxed structure and formation energy", "method": {"name": "r²SCAN", "program": "our DFT code", "known_error": "On alloys and other crystals with few anions or none in our tests, it missed measured formation enthalpies by 0.05 eV per atom and volumes by 1.5% on average. Its competing phases and elements may have used any of our builds. Put on one zero, their energies agreed within 0.13 meV per atom in nine of ten, but about one magnetic run in fifty ended in another state."}, "notes": ["A learned potential took the relaxation's first steps, and DFT finished it. No distortion of lower symmetry was looked for, except any that an order of spins or orbitals brings, so the crystal may be unstable against one.", "The values with spin–orbit coupling rest on a further run, with no atom moved. All the others leave it out. In our tests on six compounds, our DFT code and VASP differed by 0.01 eV per atom on average in the coupling's effect on the formation energy.", "The hull is built from a list of measured and predicted phases of these elements, in the same method. Most of those were relaxed by a learned potential and then loosely by DFT, which in a few left the potential's cell as it was.", "In our tests the cohesive energies of 22 transition metals missed by 0.4 eV per atom on average, and a compound carries its elements' errors in proportion.", "Without spin–orbit coupling, which lowers free atoms of Tl, Pb, Bi and Po, the cohesive energy is too high.", "The states at the Fermi level are averaged over about 0.1 eV.", "A label such as Rh1 counts that element's sites, in the structure's order.", "Our list of phases has no other structure of this formula, so none was compared."], "values": {"formation_energy_eV_per_atom": -0.823, "energy_above_hull_meV_per_atom": 113, "cohesive_energy_eV_per_atom": 5.18, "band_gap_eV": 0.0, "states_at_fermi_level_per_eV_per_atom": 0.46, "unenhanced_sommerfeld_coefficient_mJ_per_K2_per_mol_of_atoms": 1.09, "density_g_per_cm3": 9.38, "volume_Å3_per_atom": 19.77, "magnetic_order": "none", "formation_energy_with_spin_orbit_eV_per_atom": -0.808, "band_gap_with_spin_orbit_eV": 0.0, "states_at_fermi_level_with_spin_orbit_per_eV_per_atom": 0.47, "dimensions_of_bonding": 3, "is_polar": false, "nearest_neighbours_Å": {"Rh–Ge": 2.43, "Rh–Bi": 2.67, "La–Rh": 3.27}, "neighbours": {"La": "8 Rh (4 at 3.27 and 4 at 3.35 Å), 6 Ge (4 at 3.33 and 2 at 3.46 Å) and 2 Bi at 3.46 Å [1 more Ge at 3.82 Å]", "Rh1 and Rh2": "4 Ge at 2.51 Å, 4 Rh at 3.07 Å and 4 La at 3.35 Å", "Rh3": "3 Ge (1 at 2.43 and 2 at 2.67 Å), 2 Bi at 2.67 Å and 4 La at 3.27 Å", "Ge1": "4 Rh at 2.67 Å, 4 Bi at 3.07 Å and 4 La at 3.46 Å [distorted cuboctahedron]", "Ge2": "5 Rh (1 at 2.43 and 4 at 2.51 Å) and 4 La at 3.33 Å [1 more La at 3.82 Å]", "Bi": "4 Rh at 2.67 Å, 4 Ge at 3.07 Å and 4 La at 3.46 Å [distorted cuboctahedron]"}, "shortest_distances_of_other_pairs_Å": {"Ge–Ge": 3.97}, "lowest_mixture_of_other_formulas": [{"formula": "LaRh6Ge4", "space_group": "P-6m2", "share_of_atoms": 0.55, "formation_energy_eV_per_atom": -0.785, "structure_is_from": "the Materials Project"}, {"formula": "LaRh2Ge2", "space_group": "I4/mmm", "share_of_atoms": 0.25, "formation_energy_eV_per_atom": -0.967, "structure_is_from": "the Materials Project"}, {"formula": "LaBi", "space_group": "Fm-3m", "share_of_atoms": 0.2, "formation_energy_eV_per_atom": -1.312, "structure_is_from": "the Materials Project"}], "energy_above_that_mixture_meV_per_atom": 113}, "structure": {"cell": {"a": 4.336, "c": 10.515}, "sites": [["La", "2g", 0, 0.5, 0.2434], ["Rh", "1a", 0, 0, 0], ["Rh", "1b", 0.5, 0.5, 0], ["Rh", "2g", 0, 0.5, 0.6487], ["Ge", "1c", 0.5, 0.5, 0.5], ["Ge", "2g", 0, 0.5, 0.8802], ["Bi", "1d", 0, 0, 0.5]], "relaxed_in": "r²SCAN", "before_relaxation": {"source": "a calculated one from the Alexandria database", "space_group": "P-4m2", "cell": {"a": 4.339, "c": 10.685}, "sites": [["La", "2g", 0, 0.5, 0.2427], ["Rh", "1a", 0, 0, 0], ["Rh", "1b", 0.5, 0.5, 0], ["Rh", "2g", 0, 0.5, 0.65], ["Ge", "1c", 0.5, 0.5, 0.5], ["Ge", "2g", 0, 0.5, 0.8794], ["Bi", "1d", 0, 0, 0.5]]}}, "notes_on_the_results": {"notes": ["The formation energy is relative to double hcp La, fcc Rh, diamond Ge and rhombohedral Bi.", "No lower state came from starting with parallel spins."]}, "run_times": {"relaxation_and_ground_state": ["The learned potential PET-MAD, first guess at the structure, which DFT may not use (10 atoms): 10 s on 4 vCPUs (AMD EPYC).", "Our DFT code, r²SCAN single point, 5 runs (10 atoms): from 18 s (192 k-points, light settings) to 43 s (192 k-points, spin-polarised, light settings) on 4 vCPUs (Intel Xeon), summing to 2.8 min.", "Our DFT code, r²SCAN relaxation (10 atoms, 196 k-points, 6 steps): 50 s on 4 vCPUs (Intel Xeon).", "Our DFT code, r²SCAN relaxation (10 atoms, 432 k-points, 5 steps): 19 s on 16 vCPUs (Intel Xeon).", "Our DFT code, r²SCAN single point with band energies (10 atoms, 256 k-points, bands at 115 k-points): 15 s on 16 vCPUs (Intel Xeon).", "Our DFT code, r²SCAN single point with density of states (10 atoms, 147 k-points, 1,176-point k-mesh for the density of states): 9 s on 16 vCPUs (AMD EPYC).", "Our DFT code, r²SCAN+SOC single point with density of states (10 atoms, 147 k-points, 1,176-point k-mesh for the density of states): 62 s on 16 vCPUs (Intel Xeon).", "Together these used 43 vCPU-minutes."]}}